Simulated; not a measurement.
{"formula": "SrCaPd4Sn2", "space_group": "P-6m2", "property": "optical response and colour of a metal", "method": {"name": "r²SCAN", "program": "dft", "known_error": "In our tests on 21 metals, its reflectance near 633 nm missed the measured one by 4 percentage points in the median, but by 19 to 28 in copper, TiN and AuAl₂, and in an earlier test by 38 in VN."}, "notes": ["The spectrum is that of independent particles, without local fields or spin–orbit coupling. The free electrons' damping isn't calculated, but taken as 0.1 eV. The transitions between bands are smeared by 0.1 eV, and their lifetimes, which would smooth peaks and dips, are left out.", "A reflectance is a flat surface's at normal incidence, and the colour is that of its mirror reflection in daylight. They and ε are means over polarisations. The film is free-standing and has that mean ε, and the sunlight is AM1.5G. The sphere is far smaller than the wavelength, and a value for a range is a mean over photon energy. The dip is the lowest clear local minimum from 390 to 750 nm, and its place is only rough.", "The lowest plasmon is taken as the first energy at which ε₁ rises through zero with an ε₂ under 2, or under 5 if that zero is sharp. The strongest peak of energy loss can lie far higher. Over 8 eV ε₁ often grazes zero, so the plasmon can be many eV wide, and another zero could have counted. Its energy hasn't been tested against measurement."], "structure": {"cell": {"a": 4.592, "c": 9.77}, "sites": [["Sr", "1a", 0, 0, 0], ["Ca", "1d", "1/3", "2/3", 0.5], ["Pd", "2g", 0, 0, 0.3223], ["Pd", "2h", "1/3", "2/3", 0.2043], ["Sn", "2i", "2/3", "1/3", 0.2635]], "relaxed_in": "r²SCAN", "starting_structure": "a calculated one from the Open Quantum Materials Database"}, "values": {"unscreened_plasma_energy_of_free_electrons_eV": 5.72, "least_unscreened_plasma_energy_over_polarisations_eV": 3.78, "polarisation_of_plasmon_and_onset": "across c", "lowest_plasmon_eV": 10.91, "interband_onset_eV": null, "reflectance_percent": {"450 nm": 32, "550 nm": 45, "633 nm": 57, "650 nm": 59}, "permittivity_at_633_nm": {"ε1": -2.5, "ε2": 4.9}, "dip_in_reflectance": {"wavelength_nm": 440, "reflectance_percent": 31}, "interband_ε2": {"0.5 eV": 28, "0.75 eV": 10, "1 eV": 7.3, "1.25 eV": 5.3, "1.5 eV": 3.8, "2 eV": 4.9, "3 eV": 6.6, "5 eV": 6.0}, "plasmonic_quality_−ε1/ε2_at_633_nm": 0.51, "colour_CIELAB": {"L*": 74, "a*": 1, "b*": 15, "C*": 15}, "sunlight_absorbed_by_an_opaque_piece_percent": 36, "daylight_through_a_10_nm_film_percent": 52, "width_of_hyperbolic_range_eV": 0.0, "absorption_of_a_small_sphere_in_water_um2_per_um3": {"400 to 700 nm": 33, "700 to 1350 nm": 7.8}, "mean_interband_ε2_from_800_to_2500_nm": 8.7}, "ground_state": {"method": "r²SCAN", "program": "dft", "energy_above_hull_meV_per_atom": 20, "magnetic_order": "none"}, "notes_on_the_results": {"notes": ["The free electrons' plasma energy is 5.72 eV (6.5 across c and 3.8 along c). The plasmon is given for light polarised across c, where the crystal conducts best. That polarisation's ε₁ first rises through zero at 2.78 eV, but with an ε₂ of 5.7 that is too damped to count as a plasmon. The lowest zero that is sharp, or has little loss, is the plasmon at 10.91 eV.", "Up to 8 eV, the mean ε₂ of the transitions between bands has local peaks of 6.9 at 2.3 eV, 6.7 at 3.1 eV and 6.1 at 5.0 eV. For light polarised across c, the ε₂ of the transitions between bands is already over 1 at 0.3 eV, the lowest energy that is looked at, so no onset is given. A clear window, in which it stays under 1 just above the plasmon, is looked for only where the plasmon lies under 5 eV.", "At 633 nm, by axis, ε is −6.2 + 3.8i across c and 4.9 + 7.1i along c. Depending on the polarisation, it reflects 70% across c and 30% along c, a contrast of 40 points.", "Between 0.5 and 5 eV, a small sphere of it in water absorbs with its most prominent peak at 3.92 eV, where its cross-section for each volume is 54 μm² per μm³ and ε is −0.31 + 4.7i for the polarisation that absorbs most. The sphere's plasmon needs ε₁ near −3.5 and a small ε₂.", "From 5.01 eV to 6.99 eV, ε₁ is negative for one polarisation and positive for another, and that is the widest of several such stretches. But to count as hyperbolic it has to be larger in size than ε₂ in both, and no such range is 0.05 eV wide. Within that stretch it comes nearest at 5.82 eV, where ε is −1.2 + 4.0i across c and 1.4 + 4.5i along c."]}, "run_times": {"this_property": ["r²SCAN single point with independent-particle optics (8 atoms, 500 k-points, 143 bands, k·p interpolation between the k-points): 2.1 min on 4 vCPUs (AMD EPYC)."]}}